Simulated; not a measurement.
{"formula": "Er2(C2O4)(HPO3)2·4H2O", "space_group": "P-1", "property": "dielectric response", "method": {"name": "r²SCAN perturbation theory, at 0 K", "program": "our DFT code", "known_error": "In our tests against measurements, in r²SCAN, electronic permittivities of main-group and closed-shell compounds were typically 4% too high (65 crystals), and static ones under 20 were 4% off (85, mostly measured at room temperature); in oxides with 4f in the core, three electronic ones were within 7% and four static ones under 30 were 1 to 22% off, but no tested crystal was molecular or hydrogen-bonded."}, "notes": ["Harmonic stretches of bonds to H lie several per cent above the real ones.", "Any group that turns in the real crystal, and would add to the static permittivity, is held here in one orientation.", "The indices and the reflectance, at normal incidence, hold well below the gap and above the vibrations, and the polarisability is by Clausius and Mossotti's relation. A single permittivity is a mean over directions, and the single index and the reflectance follow from the mean electronic permittivity. The principal indices are listed lowest first, and the birefringence is their spread.", "Tensors have x along a and y in the plane of a and b, and a Born tensor is that of the atom at its site's listed position, with a row for each direction of the field. An element's sites are numbered in the structure's order.", "The listed frequencies are harmonic, at Γ and transverse, with each degenerate set given once. Stability away from Γ wasn't calculated.", "The remaining notes are on the crystal's structure and ground state.", "Er is calculated as trivalent, with its 4f electrons held in the core, so their moment and levels are left out. Its PAW file is pslibrary's, regenerated with an added f projector that was set by agreement with VASP.", "The gap in r²SCAN is usually too narrow, but the 4f levels that are left out, above all Pr's and Tb's, can really lie inside a wide gap, and make the real one narrower still."], "values": {"static_permittivity": 6.1, "electronic_permittivity": 2.61, "ionic_permittivity": 3.49, "refractive_index": 1.61, "principal_refractive_indices": [1.567, 1.623, 1.654], "birefringence": 0.087, "reflectance_below_the_gap": 0.055, "electronic_polarisability_Å3_per_formula_unit": 25.3, "static_permittivity_tensor": [[6.45, 0.79, -0.14], [0.79, 6.46, 0.03], [-0.14, 0.03, 5.38]], "electronic_permittivity_tensor": [[2.6, -0.08, 0.08], [-0.08, 2.54, 0.03], [0.08, 0.03, 2.68]], "born_charges_e": [{"site": "Er", "mean": 3.83, "tensor": [[3.97, 0.06, 0.04], [-0.02, 3.75, 0.09], [0.08, 0.17, 3.78]]}, {"site": "H1", "mean": 0.66, "tensor": [[0.48, -0.3, -0.1], [-0.29, 1.15, 0.2], [-0.18, 0.41, 0.37]]}, {"site": "H2", "mean": 0.66, "tensor": [[0.59, -0.26, 0.25], [-0.25, 0.72, -0.38], [0.27, -0.45, 0.65]]}, {"site": "H3", "mean": -0.21, "tensor": [[-0.23, -0.02, 0.02], [-0.03, -0.19, -0.01], [0.01, -0.01, -0.21]]}, {"site": "H4", "mean": 0.47, "tensor": [[0.65, 0, -0.17], [-0.06, 0.39, 0.04], [-0.05, -0.01, 0.39]]}, {"site": "H5", "mean": 0.5, "tensor": [[0.31, 0.06, 0.01], [0.06, 0.39, -0.13], [-0.05, -0.06, 0.81]]}, {"site": "C", "mean": 1.61, "tensor": [[0.84, -0.22, 0.5], [-0.17, 0.94, 0.41], [0.52, 0.37, 3.06]]}, {"site": "P", "mean": 3.0, "tensor": [[3.78, -0.16, 0.55], [-0.02, 3.19, 0.16], [0.48, -0.02, 2.05]]}, {"site": "O1", "mean": -1.49, "tensor": [[-0.78, 0.24, -0.26], [0.31, -1.26, -0.37], [-0.03, -0.73, -2.41]]}, {"site": "O2", "mean": -1.43, "tensor": [[-1.05, 0.25, -0.31], [0.18, -0.84, -0.15], [-0.56, 0.15, -2.4]]}, {"site": "O3", "mean": -1.81, "tensor": [[-1.93, -0.41, 0.1], [-0.57, -2.52, -0.2], [0.02, -0.22, -0.97]]}, {"site": "O4", "mean": -1.79, "tensor": [[-2.01, 0.39, 0.17], [0.48, -2.33, -0.02], [0.15, 0.11, -1.04]]}, {"site": "O5", "mean": -1.27, "tensor": [[-0.98, 0.28, -0.14], [0.24, -1.36, 0.01], [-0.07, 0, -1.48]]}, {"site": "O6", "mean": -0.98, "tensor": [[-0.92, 0.03, 0.01], [0.07, -0.92, 0.2], [-0.05, 0.18, -1.11]]}, {"site": "O7", "mean": -1.77, "tensor": [[-2.71, 0.08, -0.65], [0.08, -1.08, 0.16], [-0.53, 0.13, -1.5]]}], "infrared_active_frequencies_cm-1": [71, 112, 125, 137, 147, 160, 167, 182, 192, 208, 232, 247, 263, 274, 300, 346, 385, 418, 427, 473, 533, 543, 547, 600, 698, 726, 795, 843, 988, 999, 1024, 1045, 1123, 1367, 1626, 1666, 1690, 2543, 3369, 3412, 3603, 3688], "permittivity_that_each_adds": [0.28, 0.1, 0.13, 0.17, 0.14, 0.04, 0.21, 0.12, 0.3, 0.06, 0.09, 0.51, 0.12, 0.0, 0.16, 0.31, 0.02, 0.01, 0.03, 0.02, 0.08, 0.02, 0.04, 0.1, 0.03, 0.01, 0.01, 0.05, 0.01, 0.04, 0.06, 0.01, 0.1, 0.01, 0.01, 0.0, 0.05, 0.0, 0.01, 0.02, 0.0, 0.01], "other_optical_frequencies_cm-1": [66, 96, 105, 112, 124, 127, 139, 149, 166, 181, 190, 208, 240, 247, 270, 292, 295, 375, 431, 458, 516, 532, 545, 588, 608, 626, 712, 733, 831, 856, 941, 994, 1014, 1044, 1065, 1119, 1505, 1631, 1669, 1675, 2542, 3373, 3413, 3612, 3687], "highest_polar_longitudinal_frequency_cm-1": 3700}, "structure": {"cell": {"a": 6.395, "b": 6.801, "c": 7.5, "alpha": 110.76, "beta": 94.67, "gamma": 91}, "sites": [["Er", "2i", 0.1228, 0.2211, 0.4338], ["H", "2i", 0.1655, 0.5162, 0.8169], ["H", "2i", 0.275, 0.3202, 0.8519], ["H", "2i", 0.391, 0.7094, 0.2957], ["H", "2i", 0.5465, 0.152, 0.9314], ["H", "2i", 0.5435, 0.7628, 0.8722], ["C", "2i", 0.0646, 0.9074, 0.0011], ["P", "2i", 0.3327, 0.747, 0.4794], ["O", "2i", 0.0597, 0.7553, 0.8448], ["O", "2i", 0.1642, 0.9227, 0.1559], ["O", "2i", 0.1796, 0.5671, 0.4702], ["O", "2i", 0.1987, 0.9428, 0.5371], ["O", "2i", 0.2002, 0.3688, 0.7567], ["O", "2i", 0.4229, 0.212, 0.9926], ["O", "2i", 0.4672, 0.2289, 0.3897]], "relaxed_in": "r²SCAN", "starting_structure": "a measured one from the Crystallography Open Database"}, "ground_state": {"method": "r²SCAN", "program": "our DFT code", "energy_above_hull_meV_per_atom": 114, "magnetic_order_without_4f_moments": "none"}, "notes_on_the_results": {"notes": ["Of the 3.49 that the ions add to the mean permittivity, 0.51 comes from the vibration at 247 cm⁻¹ (kinetic energy 58% O, 27% Er and 11% P), 0.31 from that at 346 cm⁻¹ (82% H and 16% O) and 0.30 from that at 192 cm⁻¹ (76% O and 14% Er). The lowest vibration that adds 0.1 or more is at 71 cm⁻¹ (87% O), and adds 0.28. The polar vibrations' mean frequency, weighted by what each adds and taken over inverse squares, is 166 cm⁻¹.", "The lowest optical vibration's kinetic energy is 82% O, and the highest one's 93% H.", "The structure's symmetry forbids piezoelectricity."]}, "run_times": {"this_property": ["Our DFT code, r²SCAN DFPT Γ-point phonons, permittivity and Born charges with their ground state (30 atoms, 36 k-points): 10 min on 16 vCPUs (AMD EPYC)."]}}